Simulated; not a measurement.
{"material": "amorphous Sb₁₅Ge₉Te₅₆S₂₀", "nominal_atomic_percent": {"Ge": 9.0, "S": 20.0, "Sb": 15.0, "Te": 56.0}, "how_its_cells_were_made": "A learned potential (a NEP) cooled 6 melts of about 100 atoms (starting temperature 1200 K) at 0.7 K/ps, under 0.3 GPa, and another, PET-MAD, annealed them. VASP, in r²SCAN+rVV10 without spin, then relaxed each glass's atoms and volume at 0 K. The melts were cooled under a load, which was chosen to bring six trial glasses near their measured densities. So fast a quench leaves more disorder than a real glass has, and the composition may really crystallise or unmix.", "cell": "Number 4 of 6. One cell's values scatter about the glass's.", "atoms_in_the_cell": {"Ge": 9, "S": 20, "Sb": 16, "Te": 57}, "structure": {"method": "A learned potential's quench, last relaxed in r²SCAN+rVV10 by our DFT code.", "cubic_cell_side_angstrom": 14.956, "positions_angstrom": {"Ge": [[3.4, 6.81, 7.81], [7.93, 14.81, 1.56], [9.4, 3.22, 4.6], [5.75, 2.33, 2.52], [2.35, 1.24, 3.03], [2.33, 7.25, 2.61], [12.68, 4.14, 4.95], [5.96, 5.65, 3.99], [14.78, 7.05, 4.89]], "S": [[1.71, 6.33, 9.61], [3.14, 0.85, 5.06], [1.97, 6.4, 4.66], [1.23, 6.13, 1.03], [14.16, 6.56, 6.97], [5.79, 6.68, 5.9], [7.97, 12.62, 1.7], [13.23, 4.51, 9.29], [3.88, 13.57, 7.34], [11.5, 2.83, 3.59], [2.3, 9.7, 10.89], [1.26, 14.35, 2.43], [3.98, 1.33, 1.48], [1.17, 2.3, 9.74], [13.42, 5.81, 3.62], [1.15, 3.07, 2.74], [5.25, 7.49, 9.11], [6.85, 0.59, 3.4], [5.04, 3.59, 4.25], [10.02, 0.67, 1.8]], "Sb": [[10.58, 12.44, 1.36], [1.23, 7.22, 11.92], [6.04, 13.13, 6.03], [3.14, 11.28, 8.95], [2.74, 4.16, 1.18], [14.76, 8.58, 8.4], [5.17, 9.35, 4.88], [10.37, 1.54, 14.46], [12.83, 3.25, 11.38], [13.82, 14.83, 2.92], [0.5, 4.14, 8.21], [6.54, 5.33, 8.66], [4.62, 8.96, 11.42], [3.22, 3.5, 10.52], [2.37, 13.46, 5.37], [7.39, 1.39, 9.96]], "Te": [[6.84, 2.18, 7.28], [0.23, 14.32, 7.33], [13.56, 0.47, 10.65], [4.71, 12.06, 3.73], [8.97, 11.32, 5.54], [13.15, 1.84, 14.83], [6.49, 12.35, 10.79], [11.35, 11.18, 3.86], [13.59, 13.89, 13.65], [8.45, 5.66, 2.99], [7.02, 0.75, 14.22], [7.95, 13.6, 8.74], [7.01, 3.57, 0.71], [14.84, 9.64, 14.13], [9.46, 7.31, 5.02], [10.09, 3.08, 10.08], [11.62, 4.18, 0.78], [14.44, 2.51, 5.92], [1.56, 9.69, 2.41], [2.58, 14.06, 10.94], [4.17, 9.76, 14.42], [6.99, 9.57, 0.0], [11.81, 11.86, 7.99], [13.27, 13.11, 5.22], [9.0, 8.85, 8.51], [11.38, 1.27, 7.96], [6.32, 10.59, 7.2], [10.56, 9.89, 14.92], [9.24, 0.62, 6.38], [4.2, 12.53, 0.15], [13.7, 12.51, 1.22], [10.36, 10.64, 10.08], [8.07, 8.48, 11.66], [0.02, 4.8, 13.08], [7.58, 7.04, 14.05], [11.52, 5.72, 13.41], [13.28, 10.08, 11.88], [2.1, 13.43, 13.6], [9.09, 4.53, 12.51], [3.93, 6.69, 12.9], [4.2, 3.7, 7.82], [10.64, 4.89, 6.45], [2.67, 9.36, 6.86], [7.69, 12.98, 13.15], [14.55, 9.63, 4.52], [10.74, 13.58, 13.27], [12.79, 8.61, 0.86], [11.01, 14.39, 10.17], [7.98, 9.53, 3.66], [12.41, 9.34, 6.92], [9.34, 6.51, 10.14], [0.35, 12.03, 8.95], [6.33, 4.0, 11.2], [1.95, 2.93, 13.66], [13.2, 7.58, 10.64], [4.56, 1.02, 11.2], [4.9, 7.14, 2.12]]}}, "density": {"method": "The volume that VASP's r²SCAN+rVV10 gave after the learned potential's quench.", "known_error": "It was about 4% under the measured density in 32 chalcogenide glasses and films.", "g_per_cm3": 5.22}, "thermal_conductivity": {"method": "Calculated by the harmonic theory of Allen and Feldman, in r²SCAN+rVV10 without spin, by our plane-wave PAW DFT code. That relaxed the cell's atoms again at its volume, to 0.003 eV/Å, and found its force constants by perturbation theory, at 300 eV and Γ. They were interpolated to 4×4×4 wavevectors. The long-ranged forces of the Born charges are left out in this cell, and the levels there are smeared by 0.05 eV. A mode's diffusivity sums its couplings to the others by the heat flux, and we gave that sum's delta function a Gaussian's standard deviation of 0.31 meV, which is four spacings of the lower half of the modes. The modes have Bose–Einstein statistics, and the structure is frozen at every temperature. Anharmonicity, the long free paths of sound waves, any electrons' heat and a film's interfaces are left out.", "known_error": "It usually reads low, and it failed its check on changes. For about 35 chalcogenide glasses and films at room temperature, it gave a median of about 0.75 of the measured value, and 0.6 to 1.15 for eight in ten. Most bulk selenides read about 0.7, as did Ge₂Sb₂Te₅, the best-measured film, while one laboratory's films and two Te-rich glasses mostly read high. It followed the changes among bulk Ge–Ga–Se glasses, but among like tellurides it did worse than assuming none. Other temperatures are unchecked, and many such glasses soften or crystallise below 600 K.", "cautions": ["Some of these results are doubtful; see the notes after them."], "at_300_k_w_per_m_k": 0.148, "along_x_y_and_z_at_300_k_w_per_m_k": [0.177, 0.142, 0.125], "by_temperature_w_per_m_k": {"100 K": 0.138, "150 K": 0.144, "200 K": 0.146, "250 K": 0.148, "300 K": 0.148, "400 K": 0.149, "500 K": 0.149, "600 K": 0.149}, "notes_on_the_results": {"cautions": ["In this cell, some interpolated modes away from Γ are imaginary, and are left out.", "Its response to a field was very uneven, or off by over 10% by the program's estimate, so it was run again without the field."]}}, "run_times": ["r²SCAN+rVV10 relaxation, perturbation theory with a field and Allen–Feldman sums in our DFT code (102 atoms): 2,690 s on 16 vCPUs (AMD EPYC).", "r²SCAN+rVV10 relaxation, perturbation theory and Allen–Feldman sums in our DFT code (102 atoms): 2,650 s on 16 vCPUs (AMD EPYC)."]}